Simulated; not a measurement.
{"material": "amorphous Ge₁₂Te₈₈", "family": "selector and phase-change alloys", "design": {"base": "Te", "second": "Ge", "second_percent": 12, "third": null, "third_percent": 0, "fourth": null, "fourth_percent": 0}, "nominal_atomic_percent": {"Ge": 12.0, "Te": 88.0}, "method": "One cell of this glass, which learned potentials quenched from the melt and DFT then relaxed. One cell's values scatter about the glass's. The melts were cooled under a load, which was chosen to bring six trial glasses near their measured densities. So fast a quench leaves more disorder than a real glass has, and the composition may really crystallise or unmix. VASP then calculated the cells in r²SCAN+rVV10 at one k-point, without spin. A cell counts as relaxed if no force is over 0.15 eV/Å. A learned potential proposes how the ions follow a strain or a field, and directions in which it slides are pinned. That can leave one cell's modulus a fifth too high. The moduli are Voigt's averages, an upper bound. Neighbours are counted within 0.4 Å of the sum of their covalent radii but not across four-membered rings, and their means are over the atoms. The mean bond length averages each kind of bond's median. The formation energy is from the elements' crystals and molecules, whose runs had their own cutoff and k-meshes, with no correction. The electrons' responses are plain r²SCAN's. The spectrum is of independent electrons on a finer mesh, with the empty bands raised by HSE06's shift. Tauc's line is fitted where α is 100,000 to 400,000 per cm. The index is at 1550 nm, from that spectrum alone. The index leaves out the defects' absorption, below the Tauc gap or under 0.25 eV in r²SCAN. A nearly gapless cell's index can be a fifth from the others'.", "check_against_measurements": {"summary": "Against measurements on chalcogenide films and glasses, this method's mean error, and its root-mean-square error in a change, were: density 3% low and 4% (32 cases, and 1 with no value); Young's modulus 14% low and 20% (32 cases); index 7% high and 11% (18 cases); dielectric constant κ 4% high and 24% (8 cases, and 2 with no value); Tauc gap 22% low and 29% (27 cases). Over amorphous materials of all sorts, they were 1% high and 2% for 50 bond lengths, and 1% high and 13% for 53 coordination numbers. Between like materials the Tauc gap did no better than predicting no change. There were too few cases to judge dielectric constant κ. No formation energy or thermal conductivity was compared.", "properties": {"density": {"bar": "met", "least_change_taken_as_resolved": "10%"}, "Young's modulus": {"bar": "missed, with an error in a change of 20%, against a bar of 13% and 44% for predicting no change", "least_change_taken_as_resolved": "22%"}, "refractive index": {"bar": "missed, with an error in a change of 11%, against a bar of 3.5% and 22% for predicting no change", "least_change_taken_as_resolved": "13%"}, "mean bond length": {"bar": "missed, with an error in a change of 2.7% among films, against a bar of 2% and 22% for predicting no change", "least_change_taken_as_resolved": "4%"}, "mean coordination number": {"bar": "missed, with an error in a change of 13% (15% among films), against a bar of 10% and 69% for predicting no change", "least_change_taken_as_resolved": "17%"}}, "failed": {"Tauc gap, between like materials": "an error in a change of 29%, against a bar of 9% and 24% for predicting no change"}}, "atoms_in_the_cell": {"Ge": 12, "Te": 88}, "density_g_per_cm3": 5.556, "youngs_modulus_gpa": 21.001, "mean_coordination": 2.44, "mean_bond_length_angstrom": 2.763, "formation_energy_ev_per_atom": 0.093, "bulk_modulus_gpa": 16.076, "shear_modulus_gpa": 8.189, "failures": [], "structure_from_the_learned_potential": {"cubic_cell_side_angstrom": 15.203, "positions_angstrom": {"Ge": [[2.512, 6.452, 10.256], [2.919, 1.613, 7.605], [15.138, 1.581, 0.215], [14.127, 8.187, 11.333], [1.829, 13.785, 14.286], [4.962, 14.028, 9.457], [6.688, 1.833, 8.395], [12.094, 2.197, 9.603], [12.525, 5.128, 4.833], [13.852, 8.645, 5.78], [2.9, 7.024, 14.075], [2.443, 9.35, 3.668]], "Te": [[1.381, 11.364, 13.503], [11.185, 0.456, 3.83], [7.427, 0.114, 6.509], [13.827, 10.938, 7.972], [12.099, 0.615, 13.003], [9.684, 11.255, 7.134], [10.072, 8.971, 13.019], [3.663, 12.622, 11.179], [2.315, 0.459, 12.582], [1.556, 7.667, 6.793], [10.833, 6.411, 6.402], [3.504, 11.73, 4.603], [6.886, 11.828, 13.179], [13.037, 7.293, 9.103], [5.565, 15.166, 14.339], [8.078, 10.112, 11.324], [5.846, 3.056, 3.296], [1.789, 13.418, 3.192], [11.318, 0.327, 0.944], [4.531, 10.064, 10.164], [12.192, 3.919, 0.921], [8.229, 6.027, 0.626], [8.38, 14.185, 12.906], [8.58, 3.521, 8.946], [12.044, 7.852, 0.155], [14.138, 6.82, 3.585], [10.326, 5.215, 14.235], [6.451, 3.68, 14.551], [8.063, 2.246, 4.783], [11.267, 13.62, 9.465], [1.455, 5.885, 4.303], [1.453, 5.059, 8.285], [8.418, 10.079, 0.006], [3.427, 14.311, 7.384], [9.25, 13.173, 4.381], [3.885, 13.584, 0.74], [10.555, 9.695, 9.239], [1.551, 4.468, 1.658], [11.278, 8.748, 4.995], [14.326, 14.899, 6.409], [0.752, 8.152, 15.076], [5.096, 8.577, 2.031], [1.108, 11.388, 6.548], [2.551, 10.084, 1.052], [10.821, 13.028, 12.19], [4.809, 3.406, 7.576], [13.872, 2.83, 13.462], [13.567, 0.029, 9.641], [13.407, 10.126, 1.226], [11.056, 5.798, 10.331], [2.445, 2.14, 14.903], [5.668, 1.001, 10.643], [5.167, 5.358, 4.789], [13.798, 14.607, 3.711], [1.789, 2.059, 5.25], [10.642, 4.532, 3.165], [8.818, 7.57, 9.17], [6.479, 11.189, 2.155], [10.146, 12.921, 0.517], [1.329, 8.831, 10.504], [9.634, 8.249, 1.885], [12.363, 12.81, 6.51], [10.114, 2.018, 11.32], [7.191, 12.863, 8.706], [12.983, 10.454, 12.071], [4.488, 8.914, 13.198], [7.077, 0.311, 1.457], [1.255, 2.323, 9.472], [6.109, 6.687, 12.265], [8.693, 2.139, 0.164], [2.378, 5.045, 12.428], [14.749, 14.21, 0.213], [5.125, 6.923, 9.645], [6.978, 7.152, 3.74], [14.962, 10.514, 4.169], [13.679, 3.154, 6.08], [11.073, 2.813, 7.242], [15.181, 11.975, 11.158], [4.052, 5.9, 0.941], [5.562, 10.75, 7.597], [13.5, 4.126, 10.559], [14.62, 2.606, 2.556], [3.321, 0.574, 3.538], [7.69, 10.782, 4.647], [4.269, 8.075, 6.543], [7.195, 3.881, 11.884], [11.277, 11.667, 2.698], [13.961, 6.545, 13.352]]}}, "structure_relaxed_by_dft": {"cubic_cell_side_angstrom": 15.349, "positions_angstrom": {"Ge": [[2.387, 6.454, 10.173], [3.013, 1.644, 7.749], [15.213, 1.419, 0.077], [14.346, 8.346, 11.446], [1.979, 13.809, 14.512], [5.272, 14.127, 9.562], [6.853, 1.892, 8.334], [12.032, 2.449, 9.611], [12.647, 5.295, 4.776], [13.997, 8.679, 5.81], [2.752, 6.842, 14.102], [2.459, 9.47, 3.873]], "Te": [[1.698, 11.37, 13.673], [11.32, 0.495, 3.685], [7.633, 0.18, 6.466], [14.084, 11.668, 8.239], [11.896, 0.509, 12.897], [10.281, 11.497, 6.967], [10.23, 9.481, 13.123], [4.034, 12.707, 11.37], [2.549, 0.23, 12.696], [1.414, 7.692, 6.808], [10.942, 6.561, 6.349], [3.583, 11.858, 4.647], [6.689, 11.658, 13.537], [12.998, 7.344, 9.31], [5.552, 15.324, 14.498], [7.814, 9.836, 11.544], [5.983, 3.036, 3.393], [1.827, 13.559, 3.292], [11.432, 0.21, 0.858], [4.705, 10.125, 10.207], [12.155, 3.881, 0.822], [8.248, 5.934, 0.68], [8.165, 13.978, 13.015], [8.611, 3.719, 8.931], [11.882, 7.962, 0.043], [14.307, 7.021, 3.574], [10.301, 5.21, 14.337], [6.504, 3.588, 15.162], [8.301, 2.251, 4.736], [11.06, 13.556, 9.139], [1.4, 5.866, 4.329], [1.308, 5.047, 8.229], [8.549, 10.224, 0.164], [3.58, 14.475, 7.605], [9.333, 13.077, 4.547], [3.959, 13.788, 0.915], [11.098, 9.752, 9.234], [1.826, 4.306, 1.846], [11.439, 8.924, 4.955], [14.728, 0.334, 7.613], [0.629, 8.084, 15.062], [5.046, 8.627, 2.178], [1.162, 11.617, 6.785], [2.499, 10.007, 1.202], [10.549, 12.98, 11.86], [4.878, 3.456, 7.717], [13.778, 2.572, 13.544], [13.426, 0.277, 10.153], [13.488, 10.13, 1.111], [10.947, 5.975, 10.585], [2.347, 2.103, 14.875], [6.091, 0.961, 10.66], [5.416, 5.302, 4.918], [14.032, 15.308, 3.863], [1.884, 2.055, 5.407], [10.753, 4.718, 3.1], [8.969, 8.014, 9.324], [6.469, 11.118, 2.289], [10.254, 12.98, 0.523], [1.373, 8.875, 10.473], [9.764, 8.172, 1.926], [13.021, 13.701, 6.613], [9.903, 2.275, 11.129], [7.398, 12.869, 8.737], [13.399, 10.706, 12.114], [4.515, 8.597, 13.282], [7.165, 0.187, 1.459], [1.364, 2.407, 9.627], [6.585, 6.829, 12.296], [8.848, 1.925, 0.145], [2.243, 4.969, 12.301], [14.954, 14.187, 0.119], [4.966, 7.082, 9.327], [7.098, 7.262, 3.85], [15.195, 10.716, 4.471], [13.829, 3.362, 6.046], [11.177, 3.091, 7.185], [0.323, 12.145, 11.323], [3.939, 5.837, 0.878], [5.726, 10.899, 7.672], [13.458, 4.41, 10.617], [14.641, 2.365, 2.499], [3.333, 0.567, 3.595], [7.777, 10.755, 4.747], [4.186, 8.012, 6.711], [6.052, 4.118, 12.47], [11.61, 11.665, 2.557], [14.122, 6.588, 13.348]]}}, "run_times": ["melt and quench on a learned NEP in LAMMPS, and an anneal on PET-MAD-S 1.6, 6 runs (100 atoms): 767 to 1,042 s each on 4 vCPUs (AMD EPYC, Intel Xeon).", "r²SCAN+rVV10 relaxation in VASP, 6 runs (100 atoms): 1,013 to 2,198 s each on 16 vCPUs (AMD EPYC).", "a step, with no result, 4 runs: 94 to 148 s each on 16 vCPUs (AMD EPYC).", "r²SCAN+rVV10 elastic constants in VASP, 6 runs (100 atoms): 1,262 to 2,021 s each on 16 vCPUs (AMD EPYC).", "HSE06 levels in VASP, 4 runs (100 atoms): 174 to 220 s each on 16 vCPUs (AMD EPYC, Intel Xeon).", "r²SCAN optical spectrum in VASP, 4 runs (100 atoms): 424 to 1,210 s each on 16 vCPUs (AMD EPYC, Intel Xeon)."]}